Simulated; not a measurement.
{"material": "amorphous SrTiO₃ on 4H-SiC", "family": "amorphous insulators on GaN and silicon carbide", "design": {"channel": "4H-SiC", "host": "Sr", "guest": "Ti", "share": 0.5, "nitrogen": 0}, "what": "one periodic stack of amorphous SrTiO₃ and 4H-SiC(0001), with two interfaces", "formula": "Sr19Ti19C120H24O69Si120", "method": "Quenched from the melt with the learned potential PET-MAD, and partly relaxed in r²SCAN with the channel's inner planes held. The barriers use this stack's line-up, HSE06 edges for the channel, and dielectric-dependent PBE0 edges for the vibrating glass. The channel is two mirrored halves, whose backs are capped with hydrogen and face each other across a gap.", "check_against_measurements": {"summary": "Barriers for holes were compared with 18 photoemission values from three groups, mostly of simple oxides on GaN. A change of insulator within one group's values was 0.63 eV off, against 1.03 eV for predicting no change, but among the metal oxides alone it was hardly better than predicting no change. Barriers for electrons failed the same check (1.6 eV off, no better than no change), and oxynitrides, the interface's own dipole and the other properties are unchecked.", "properties": {"barrier for holes": {"bar": "missed, with an error in a change of 0.63 eV, where 0.5 was allowed and predicting no change gives 1.03", "least_change_taken_as_resolved": "0.65 eV"}}, "failed": {"barrier for electrons": "an error in a change of 1.63 eV, against a bar of 0.50 and 1.60 for predicting no change"}}, "known_limit": "Against 12 measured cases on GaN and SiC, ten of this method's conduction edges were within about 0.8 eV, as often high as low. MgO's was about 3 eV too low, and that of an oxide of Al and Ti 1.5 eV too high. So a change in the barrier for electrons between insulators was no better than predicting none.", "caveats": ["By our own rule, a cell is partly crystallised if its cations' strongest Bragg peak is over half a perfect crystal's. Glassy ones have 0.15 to 0.4 of it, and some lie between.", "The hybrid's gaps of these glasses can miss those of real films by about 2 eV either way. Silica's is 9.9 eV against a measured 8.9 (Afanas'ev and Stesmans, 2000), and MgO's barriers on GaN are 2.3 eV for holes and 0.1 for electrons, against a measured 1.2 and 2.8 (Supardan and colleagues, 2019)."], "quench_ps": 13.8, "partly_crystallised": false, "strongest_bragg_peak_of_the_cations": 0.244, "barriers_ev": {"electrons": -0.367, "holes": 2.978}, "r2scan_gap_at_one_k_point_ev": 0.638, "largest_force_left_ev_angstrom": 0.093, "structure_from_learned_potential": {"lattice_angstrom": [[9.228, 5.328, 0.0], [-9.228, 5.328, 0.0], [0.0, 0.0, 46.544]], "sites_fractional": [["Si", 0.0003, 0.4978, 0.5869], ["Si", 0.1657, 0.8358, 0.5867], ["Si", 0.9988, 0.0011, 0.589], ["Si", 0.1695, 0.3381, 0.5874], ["Si", 0.3328, 0.6686, 0.5908], ["Si", 0.3336, 0.1663, 0.5874], ["Si", 0.502, 0.5031, 0.5888], ["Si", 0.6717, 0.8401, 0.5913], ["Si", 0.4997, 0.0021, 0.5891], ["Si", 0.6684, 0.3428, 0.5892], ["Si", 0.832, 0.6669, 0.5897], ["Si", 0.8364, 0.1697, 0.5882], ["C", 0.1668, 0.6682, 0.5752], ["C", 0.3349, 0.0009, 0.5742], ["C", 0.167, 0.1679, 0.5754], ["C", 0.3362, 0.504, 0.5753], ["C", 0.5027, 0.8366, 0.5768], ["C", 0.4999, 0.3353, 0.575], ["C", 0.6679, 0.6712, 0.5762], ["C", 0.8337, 0.0028, 0.5752], ["C", 0.6677, 0.1712, 0.5769], ["C", 0.8348, 0.5033, 0.5748], ["C", 0.9976, 0.834, 0.5753], ["C", 0.001, 0.3326, 0.5737], ["Si", 0.167, 0.6669, 0.5347], ["Si", 0.3339, 1.0, 0.5342], ["Si", 0.1664, 0.1668, 0.5347], ["Si", 0.3342, 0.5011, 0.5349], ["Si", 0.5006, 0.8337, 0.5356], ["Si", 0.5, 0.3339, 0.5346], ["Si", 0.6668, 0.6679, 0.5353], ["Si", 0.833, 0.0001, 0.5348], ["Si", 0.6667, 0.1674, 0.5352], ["Si", 0.8333, 0.5008, 0.5346], ["Si", 0.9988, 0.833, 0.5347], ["Si", 1.0, 0.3327, 0.534], ["C", 0.1667, 0.5, 0.5213], ["C", 0.3333, 0.8333, 0.5213], ["C", 0.1667, 1.0, 0.5213], ["C", 0.3333, 0.3333, 0.5213], ["C", 0.5, 0.6667, 0.5213], ["C", 0.5, 0.1667, 0.5213], ["C", 0.6667, 0.5, 0.5213], ["C", 0.8333, 0.8333, 0.5213], ["C", 0.6667, 1.0, 0.5213], ["C", 0.8333, 0.3333, 0.5213], ["C", 0.0, 0.6667, 0.5213], ["C", 0.0, 0.1667, 0.5213], ["Si", 0.1667, 0.5, 0.4806], ["Si", 0.3333, 0.8333, 0.4806], ["Si", 0.1667, 1.0, 0.4806], ["Si", 0.3333, 0.3333, 0.4806], ["Si", 0.5, 0.6667, 0.4806], ["Si", 0.5, 0.1667, 0.4806], ["Si", 0.6667, 0.5, 0.4806], ["Si", 0.8333, 0.8333, 0.4806], ["Si", 0.6667, 1.0, 0.4806], ["Si", 0.8333, 0.3333, 0.4806], ["Si", 0.0, 0.6667, 0.4806], ["Si", 0.0, 0.1667, 0.4806], ["C", 0.1667, 0.6667, 0.467], ["C", 0.3333, 0.0, 0.467], ["C", 0.1667, 0.1667, 0.467], ["C", 0.3333, 0.5, 0.467], ["C", 0.5, 0.8333, 0.467], ["C", 0.5, 0.3333, 0.467], ["C", 0.6667, 0.6667, 0.467], ["C", 0.8333, 0.0, 0.467], ["C", 0.6667, 0.1667, 0.467], ["C", 0.8333, 0.5, 0.467], ["C", 0.0, 0.8333, 0.467], ["C", 0.0, 0.3333, 0.467], ["Si", 0.1667, 0.6667, 0.4265], ["Si", 0.3333, 0.0, 0.4265], ["Si", 0.1667, 0.1667, 0.4265], ["Si", 0.3333, 0.5, 0.4265], ["Si", 0.5, 0.8333, 0.4265], ["Si", 0.5, 0.3333, 0.4265], ["Si", 0.6667, 0.6667, 0.4265], ["Si", 0.8333, 0.0, 0.4265], ["Si", 0.6667, 0.1667, 0.4265], ["Si", 0.8333, 0.5, 0.4265], ["Si", 0.0, 0.8333, 0.4265], ["Si", 0.0, 0.3333, 0.4265], ["C", 1.0, 0.5, 0.4131], ["C", 0.1667, 0.8333, 0.4131], ["C", 0.0, 0.0, 0.4131], ["C", 0.1667, 0.3333, 0.4131], ["C", 0.3333, 0.6667, 0.4131], ["C", 0.3333, 0.1667, 0.4131], ["C", 0.5, 0.5, 0.4131], ["C", 0.6667, 0.8333, 0.4131], ["C", 0.5, 1.0, 0.4131], ["C", 0.6667, 0.3333, 0.4131], ["C", 0.8333, 0.6667, 0.4131], ["C", 0.8333, 0.1667, 0.4131], ["Si", 1.0, 0.5, 0.3724], ["Si", 0.1667, 0.8333, 0.3724], ["Si", 0.0, 0.0, 0.3724], ["Si", 0.1667, 0.3333, 0.3724], ["Si", 0.3333, 0.6667, 0.3724], ["Si", 0.3333, 0.1667, 0.3724], ["Si", 0.5, 0.5, 0.3724], ["Si", 0.6667, 0.8333, 0.3724], ["Si", 0.5, 1.0, 0.3724], ["Si", 0.6667, 0.3333, 0.3724], ["Si", 0.8333, 0.6667, 0.3724], ["Si", 0.8333, 0.1667, 0.3724], ["C", 0.1667, 0.6667, 0.3588], ["C", 0.3333, 0.0, 0.3588], ["C", 0.1667, 0.1667, 0.3588], ["C", 0.3333, 0.5, 0.3588], ["C", 0.5, 0.8333, 0.3588], ["C", 0.5, 0.3333, 0.3588], ["C", 0.6667, 0.6667, 0.3588], ["C", 0.8333, 0.0, 0.3588], ["C", 0.6667, 0.1667, 0.3588], ["C", 0.8333, 0.5, 0.3588], ["C", 0.0, 0.8333, 0.3588], ["C", 0.0, 0.3333, 0.3588], ["H", 0.1667, 0.6667, 0.3359], ["H", 0.3333, 0.0, 0.3359], ["H", 0.1667, 0.1667, 0.3359], ["H", 0.3333, 0.5, 0.3359], ["H", 0.5, 0.8333, 0.3359], ["H", 0.5, 0.3333, 0.3359], ["H", 0.6667, 0.6667, 0.3359], ["H", 0.8333, 0.0, 0.3359], ["H", 0.6667, 0.1667, 0.3359], ["H", 0.8333, 0.5, 0.3359], ["H", 0.0, 0.8333, 0.3359], ["H", 0.0, 0.3333, 0.3359], ["Si", 0.0013, 0.5097, 0.0009], ["Si", 0.1684, 0.8372, 0.9977], ["Si", 0.9942, 0.0021, 0.9974], ["Si", 0.166, 0.3382, 0.0104], ["Si", 0.3284, 0.6721, 0.0007], ["Si", 0.3355, 0.1692, 0.9977], ["Si", 0.4939, 0.498, 0.9978], ["Si", 0.6586, 0.8255, 0.9991], ["Si", 0.5092, 0.0027, 0.9972], ["Si", 0.6684, 0.337, 0.997], ["Si", 0.8326, 0.6692, 0.9986], ["Si", 0.8381, 0.1738, 0.9984], ["C", 0.1655, 0.6732, 0.0147], ["C", 0.3371, 0.0029, 0.0115], ["C", 0.165, 0.1684, 0.0127], ["C", 0.3338, 0.5053, 0.0141], ["C", 0.4982, 0.8341, 0.0137], ["C", 0.4994, 0.3348, 0.0122], ["C", 0.6626, 0.6625, 0.0131], ["C", 0.8295, 0.0007, 0.0121], ["C", 0.6708, 0.1717, 0.0123], ["C", 0.8319, 0.5025, 0.0133], ["C", 0.0014, 0.8392, 0.012], ["C", 0.9997, 0.3392, 0.0145], ["Si", 0.1665, 0.6691, 0.0543], ["Si", 0.3347, 0.0005, 0.0527], ["Si", 0.1663, 0.1652, 0.0544], ["Si", 0.3352, 0.5022, 0.0551], ["Si", 0.4999, 0.8343, 0.0537], ["Si", 0.501, 0.3337, 0.053], ["Si", 0.6661, 0.6654, 0.0534], ["Si", 0.8319, 0.9993, 0.0531], ["Si", 0.6669, 0.1672, 0.053], ["Si", 0.8324, 0.5005, 0.0535], ["Si", 0.0001, 0.8342, 0.053], ["Si", 0.9984, 0.334, 0.0553], ["C", 0.1667, 0.5, 0.0675], ["C", 0.3333, 0.8333, 0.0675], ["C", 0.1667, 1.0, 0.0675], ["C", 0.3333, 0.3333, 0.0675], ["C", 0.5, 0.6667, 0.0675], ["C", 0.5, 0.1667, 0.0675], ["C", 0.6667, 0.5, 0.0675], ["C", 0.8333, 0.8333, 0.0675], ["C", 0.6667, 1.0, 0.0675], ["C", 0.8333, 0.3333, 0.0675], ["C", 0.0, 0.6667, 0.0675], ["C", 0.0, 0.1667, 0.0675], ["Si", 0.1667, 0.5, 0.1082], ["Si", 0.3333, 0.8333, 0.1082], ["Si", 0.1667, 1.0, 0.1082], ["Si", 0.3333, 0.3333, 0.1082], ["Si", 0.5, 0.6667, 0.1082], ["Si", 0.5, 0.1667, 0.1082], ["Si", 0.6667, 0.5, 0.1082], ["Si", 0.8333, 0.8333, 0.1082], ["Si", 0.6667, 1.0, 0.1082], ["Si", 0.8333, 0.3333, 0.1082], ["Si", 0.0, 0.6667, 0.1082], ["Si", 0.0, 0.1667, 0.1082], ["C", 0.1667, 0.6667, 0.1217], ["C", 0.3333, 0.0, 0.1217], ["C", 0.1667, 0.1667, 0.1217], ["C", 0.3333, 0.5, 0.1217], ["C", 0.5, 0.8333, 0.1217], ["C", 0.5, 0.3333, 0.1217], ["C", 0.6667, 0.6667, 0.1217], ["C", 0.8333, 0.0, 0.1217], ["C", 0.6667, 0.1667, 0.1217], ["C", 0.8333, 0.5, 0.1217], ["C", 0.0, 0.8333, 0.1217], ["C", 0.0, 0.3333, 0.1217], ["Si", 0.1667, 0.6667, 0.1623], ["Si", 0.3333, 0.0, 0.1623], ["Si", 0.1667, 0.1667, 0.1623], ["Si", 0.3333, 0.5, 0.1623], ["Si", 0.5, 0.8333, 0.1623], ["Si", 0.5, 0.3333, 0.1623], ["Si", 0.6667, 0.6667, 0.1623], ["Si", 0.8333, 0.0, 0.1623], ["Si", 0.6667, 0.1667, 0.1623], ["Si", 0.8333, 0.5, 0.1623], ["Si", 0.0, 0.8333, 0.1623], ["Si", 0.0, 0.3333, 0.1623], ["C", 1.0, 0.5, 0.1757], ["C", 0.1667, 0.8333, 0.1757], ["C", 0.0, 0.0, 0.1757], ["C", 0.1667, 0.3333, 0.1757], ["C", 0.3333, 0.6667, 0.1757], ["C", 0.3333, 0.1667, 0.1757], ["C", 0.5, 0.5, 0.1757], ["C", 0.6667, 0.8333, 0.1757], ["C", 0.5, 1.0, 0.1757], ["C", 0.6667, 0.3333, 0.1757], ["C", 0.8333, 0.6667, 0.1757], ["C", 0.8333, 0.1667, 0.1757], ["Si", 1.0, 0.5, 0.2164], ["Si", 0.1667, 0.8333, 0.2164], ["Si", 0.0, 0.0, 0.2164], ["Si", 0.1667, 0.3333, 0.2164], ["Si", 0.3333, 0.6667, 0.2164], ["Si", 0.3333, 0.1667, 0.2164], ["Si", 0.5, 0.5, 0.2164], ["Si", 0.6667, 0.8333, 0.2164], ["Si", 0.5, 1.0, 0.2164], ["Si", 0.6667, 0.3333, 0.2164], ["Si", 0.8333, 0.6667, 0.2164], ["Si", 0.8333, 0.1667, 0.2164], ["C", 0.1667, 0.6667, 0.2299], ["C", 0.3333, 0.0, 0.2299], ["C", 0.1667, 0.1667, 0.2299], ["C", 0.3333, 0.5, 0.2299], ["C", 0.5, 0.8333, 0.2299], ["C", 0.5, 0.3333, 0.2299], ["C", 0.6667, 0.6667, 0.2299], ["C", 0.8333, 0.0, 0.2299], ["C", 0.6667, 0.1667, 0.2299], ["C", 0.8333, 0.5, 0.2299], ["C", 0.0, 0.8333, 0.2299], ["C", 0.0, 0.3333, 0.2299], ["H", 0.1667, 0.6667, 0.2529], ["H", 0.3333, 0.0, 0.2529], ["H", 0.1667, 0.1667, 0.2529], ["H", 0.3333, 0.5, 0.2529], ["H", 0.5, 0.8333, 0.2529], ["H", 0.5, 0.3333, 0.2529], ["H", 0.6667, 0.6667, 0.2529], ["H", 0.8333, 0.0, 0.2529], ["H", 0.6667, 0.1667, 0.2529], ["H", 0.8333, 0.5, 0.2529], ["H", 0.0, 0.8333, 0.2529], ["H", 0.0, 0.3333, 0.2529], ["O", 0.4373, 0.6994, 0.8331], ["Ti", 0.6985, 0.0605, 0.716], ["Sr", 0.0731, 0.096, 0.7126], ["Sr", 0.4863, 0.7751, 0.6637], ["O", 0.5666, 0.3526, 0.6752], ["Sr", 0.6527, 0.3922, 0.845], ["O", 0.4606, 0.4855, 0.9632], ["O", 0.9189, 0.283, 0.8193], ["O", 0.7124, 0.0148, 0.6786], ["O", 0.8823, 0.8888, 0.6811], ["O", 0.7111, 0.8808, 0.7999], ["O", 0.8159, 0.6021, 0.6805], ["O", 0.3437, 0.0918, 0.732], ["O", 0.6706, 0.3672, 0.6239], ["Ti", 0.3565, 0.2754, 0.8836], ["O", 0.3039, 0.7768, 0.9117], ["O", 0.8462, 0.1774, 0.6244], ["O", 0.0226, 0.1777, 0.6664], ["Ti", 0.6607, 0.5165, 0.6505], ["Sr", 0.974, 0.4287, 0.7268], ["O", 0.4692, 0.9263, 0.714], ["O", 0.826, 0.1081, 0.8844], ["O", 0.1453, 0.4827, 0.9213], ["O", 0.5276, 0.3065, 0.8948], ["Sr", 0.9872, 0.8416, 0.9296], ["O", 0.3074, 0.6623, 0.9665], ["Sr", 0.3187, 0.3108, 0.6572], ["Sr", 0.6744, 0.1016, 0.7914], ["O", 0.6993, 0.7666, 0.9046], ["O", 0.8893, 0.6122, 0.7388], ["O", 0.8735, 0.2018, 0.9643], ["O", 0.1714, 0.8301, 0.9622], ["Sr", 0.0371, 0.6552, 0.6554], ["O", 0.0812, 0.8557, 0.7061], ["O", 0.8207, 0.6516, 0.6249], ["O", 0.9732, 0.4063, 0.6744], ["Ti", 0.7615, 0.8344, 0.7587], ["Ti", 0.9741, 0.451, 0.7995], ["O", 0.6399, 0.8015, 0.9651], ["O", 0.2258, 0.7511, 0.7312], ["O", 0.3297, 0.1498, 0.6225], ["Ti", 0.4086, 0.7825, 0.7417], ["O", 0.7121, 0.6589, 0.7789], ["Sr", 0.6544, 0.5187, 0.9324], ["Sr", 0.7608, 0.993, 0.9357], ["O", 0.7015, 0.7164, 0.7249], ["O", 0.8828, 0.1623, 0.7269], ["Sr", 0.3832, 0.0355, 0.9311], ["Ti", 0.4936, 0.256, 0.7129], ["Sr", 0.8672, 0.3665, 0.9293], ["Ti", 0.5068, 0.538, 0.7134], ["Ti", 0.1593, 0.6516, 0.9383], ["O", 0.5129, 0.4983, 0.624], ["Ti", 0.8637, 0.9883, 0.6534], ["Ti", 0.2805, 0.9207, 0.7068], ["Sr", 0.682, 0.8673, 0.8631], ["O", 0.3541, 0.4546, 0.8857], ["Ti", 0.5916, 0.6875, 0.8044], ["O", 0.1232, 0.5075, 0.7737], ["Sr", 0.4532, 0.6653, 0.9289], ["O", 0.8339, 0.6741, 0.9641], ["O", 0.0114, 0.5192, 0.9667], ["O", 0.0053, 0.636, 0.915], ["O", 0.1322, 0.6214, 0.8217], ["O", 0.8212, 0.3543, 0.7696], ["O", 0.5453, 0.5802, 0.676], ["O", 0.489, 0.0096, 0.6255], ["O", 0.9865, 0.9954, 0.6237], ["O", 0.9954, 0.0196, 0.9624], ["O", 0.9975, 0.4744, 0.6213], ["Sr", 0.6787, 0.2138, 0.6591], ["O", 0.6468, 0.1407, 0.8415], ["O", 0.5826, 0.4211, 0.7363], ["O", 0.4095, 0.6367, 0.7204], ["O", 0.1684, 0.8534, 0.6219], ["O", 0.3809, 0.3111, 0.8433], ["O", 0.8617, 0.3976, 0.871], ["O", 0.8808, 0.565, 0.8007], ["O", 0.3452, 0.0928, 0.678], ["O", 0.5328, 0.0038, 0.9629], ["O", 0.5951, 0.5895, 0.8371], ["Ti", 0.3234, 0.989, 0.6439], ["O", 0.2511, 0.4409, 0.8209], ["Sr", 0.1757, 0.2698, 0.9438], ["Ti", 0.8741, 0.7257, 0.7099], ["O", 0.2163, 0.1295, 0.9028], ["O", 0.3617, 0.8049, 0.7806], ["O", 0.6909, 0.8614, 0.6265], ["O", 0.2844, 0.8379, 0.6704], ["Ti", 0.3924, 0.5004, 0.8475], ["Sr", 0.3553, 0.3339, 0.7857], ["Sr", 0.0872, 0.7789, 0.7706], ["O", 0.646, 0.2078, 0.713], ["O", 0.9483, 0.9171, 0.7525], ["O", 0.6733, 0.3435, 0.9623], ["O", 0.5838, 0.3529, 0.7925], ["Sr", 0.1271, 0.5966, 0.8756], ["O", 0.1696, 0.3488, 0.6226], ["Ti", 0.7363, 0.4764, 0.7716], ["O", 0.4375, 0.5998, 0.7797], ["Ti", 0.2878, 0.6326, 0.803], ["Ti", 0.8244, 0.2273, 0.8569], ["Ti", 0.0093, 0.3228, 0.6449], ["O", 0.3282, 0.6686, 0.6248], ["O", 0.32, 0.1691, 0.9634], ["O", 0.6421, 0.9189, 0.7479], ["O", 0.3506, 0.3443, 0.7103]]}, "structure_after_r2scan": {"lattice_angstrom": [[9.228, 5.328, 0.0], [-9.228, 5.328, 0.0], [0.0, 0.0, 46.544]], "sites_fractional": [["Si", 0.9984, 0.4929, 0.5875], ["Si", 0.1656, 0.8334, 0.5872], ["Si", 0.9991, 0.998, 0.5886], ["Si", 0.1711, 0.335, 0.5872], ["Si", 0.3313, 0.6653, 0.5911], ["Si", 0.3338, 0.1641, 0.5878], ["Si", 0.5026, 0.5004, 0.5888], ["Si", 0.6715, 0.8365, 0.591], ["Si", 0.4994, 0.9996, 0.5893], ["Si", 0.6684, 0.3387, 0.5887], ["Si", 0.8324, 0.6642, 0.5891], ["Si", 0.8368, 0.1659, 0.5884], ["C", 0.1652, 0.6649, 0.5758], ["C", 0.3346, 0.9986, 0.5745], ["C", 0.1675, 0.1653, 0.5754], ["C", 0.3369, 0.5022, 0.5756], ["C", 0.5017, 0.8336, 0.5773], ["C", 0.5, 0.3327, 0.5751], ["C", 0.668, 0.6685, 0.5761], ["C", 0.8338, 0.9998, 0.5752], ["C", 0.6681, 0.1683, 0.5771], ["C", 0.8348, 0.5002, 0.5749], ["C", 0.9983, 0.8315, 0.5753], ["C", 0.0018, 0.3299, 0.5741], ["Si", 0.1665, 0.6663, 0.5349], ["Si", 0.3338, 0.9995, 0.5343], ["Si", 0.1666, 0.1663, 0.5346], ["Si", 0.3344, 0.5009, 0.5349], ["Si", 0.5003, 0.8331, 0.5357], ["Si", 0.4999, 0.3333, 0.5346], ["Si", 0.6668, 0.6674, 0.5352], ["Si", 0.8331, 0.9997, 0.5348], ["Si", 0.6668, 0.1668, 0.5352], ["Si", 0.8336, 0.5003, 0.5345], ["Si", 0.999, 0.8324, 0.5346], ["Si", 0.0002, 0.3323, 0.5341], ["C", 0.1667, 0.5, 0.5213], ["C", 0.3333, 0.8333, 0.5213], ["C", 0.1667, 1.0, 0.5213], ["C", 0.3333, 0.3333, 0.5213], ["C", 0.5, 0.6667, 0.5213], ["C", 0.5, 0.1667, 0.5213], ["C", 0.6667, 0.5, 0.5213], ["C", 0.8333, 0.8333, 0.5213], ["C", 0.6667, 1.0, 0.5213], ["C", 0.8333, 0.3333, 0.5213], ["C", 0.0, 0.6667, 0.5213], ["C", 0.0, 0.1667, 0.5213], ["Si", 0.1667, 0.5, 0.4806], ["Si", 0.3333, 0.8333, 0.4806], ["Si", 0.1667, 1.0, 0.4806], ["Si", 0.3333, 0.3333, 0.4806], ["Si", 0.5, 0.6667, 0.4806], ["Si", 0.5, 0.1667, 0.4806], ["Si", 0.6667, 0.5, 0.4806], ["Si", 0.8333, 0.8333, 0.4806], ["Si", 0.6667, 1.0, 0.4806], ["Si", 0.8333, 0.3333, 0.4806], ["Si", 0.0, 0.6667, 0.4806], ["Si", 0.0, 0.1667, 0.4806], ["C", 0.1667, 0.6667, 0.467], ["C", 0.3333, 0.0, 0.467], ["C", 0.1667, 0.1667, 0.467], ["C", 0.3333, 0.5, 0.467], ["C", 0.5, 0.8333, 0.467], ["C", 0.5, 0.3333, 0.467], ["C", 0.6667, 0.6667, 0.467], ["C", 0.8333, 0.0, 0.467], ["C", 0.6667, 0.1667, 0.467], ["C", 0.8333, 0.5, 0.467], ["C", 0.0, 0.8333, 0.467], ["C", 0.0, 0.3333, 0.467], ["Si", 0.1667, 0.6667, 0.4265], ["Si", 0.3333, 0.0, 0.4265], ["Si", 0.1667, 0.1667, 0.4265], ["Si", 0.3333, 0.5, 0.4265], ["Si", 0.5, 0.8333, 0.4265], ["Si", 0.5, 0.3333, 0.4265], ["Si", 0.6667, 0.6667, 0.4265], ["Si", 0.8333, 0.0, 0.4265], ["Si", 0.6667, 0.1667, 0.4265], ["Si", 0.8333, 0.5, 0.4265], ["Si", 0.0, 0.8333, 0.4265], ["Si", 0.0, 0.3333, 0.4265], ["C", 1.0, 0.5, 0.4131], ["C", 0.1667, 0.8333, 0.4131], ["C", 0.0, 0.0, 0.4131], ["C", 0.1667, 0.3333, 0.4131], ["C", 0.3333, 0.6667, 0.4131], ["C", 0.3333, 0.1667, 0.4131], ["C", 0.5, 0.5, 0.4131], ["C", 0.6667, 0.8333, 0.4131], ["C", 0.5, 1.0, 0.4131], ["C", 0.6667, 0.3333, 0.4131], ["C", 0.8333, 0.6667, 0.4131], ["C", 0.8333, 0.1667, 0.4131], ["Si", 1.0, 0.5, 0.3724], ["Si", 0.1667, 0.8333, 0.3724], ["Si", 0.0, 0.0, 0.3724], ["Si", 0.1667, 0.3333, 0.3724], ["Si", 0.3333, 0.6667, 0.3724], ["Si", 0.3333, 0.1667, 0.3724], ["Si", 0.5, 0.5, 0.3724], ["Si", 0.6667, 0.8333, 0.3724], ["Si", 0.5, 1.0, 0.3724], ["Si", 0.6667, 0.3333, 0.3724], ["Si", 0.8333, 0.6667, 0.3724], ["Si", 0.8333, 0.1667, 0.3724], ["C", 0.1667, 0.6667, 0.3588], ["C", 0.3333, 0.0, 0.3588], ["C", 0.1667, 0.1667, 0.3588], ["C", 0.3333, 0.5, 0.3588], ["C", 0.5, 0.8333, 0.3588], ["C", 0.5, 0.3333, 0.3588], ["C", 0.6667, 0.6667, 0.3588], ["C", 0.8333, 0.0, 0.3588], ["C", 0.6667, 0.1667, 0.3588], ["C", 0.8333, 0.5, 0.3588], ["C", 0.0, 0.8333, 0.3588], ["C", 0.0, 0.3333, 0.3588], ["H", 0.1667, 0.6667, 0.3359], ["H", 0.3333, 0.0, 0.3359], ["H", 0.1667, 0.1667, 0.3359], ["H", 0.3333, 0.5, 0.3359], ["H", 0.5, 0.8333, 0.3359], ["H", 0.5, 0.3333, 0.3359], ["H", 0.6667, 0.6667, 0.3359], ["H", 0.8333, 0.0, 0.3359], ["H", 0.6667, 0.1667, 0.3359], ["H", 0.8333, 0.5, 0.3359], ["H", 0.0, 0.8333, 0.3359], ["H", 0.0, 0.3333, 0.3359], ["Si", 0.0001, 0.5055, 0.0016], ["Si", 0.1666, 0.8327, 0.9982], ["Si", 0.9929, 0.9973, 0.9979], ["Si", 0.1654, 0.3358, 0.0103], ["Si", 0.328, 0.6693, 0.0015], ["Si", 0.3355, 0.1665, 0.9984], ["Si", 0.4936, 0.4952, 0.9986], ["Si", 0.6577, 0.8234, 0.9997], ["Si", 0.5087, 0.0001, 0.9979], ["Si", 0.6678, 0.3334, 0.9981], ["Si", 0.8305, 0.665, 0.9989], ["Si", 0.8367, 0.1691, 0.999], ["C", 0.1645, 0.6697, 0.0149], ["C", 0.3358, 0.9996, 0.0115], ["C", 0.1643, 0.1656, 0.0124], ["C", 0.333, 0.5026, 0.0143], ["C", 0.4977, 0.8318, 0.014], ["C", 0.4992, 0.3322, 0.0125], ["C", 0.6623, 0.6607, 0.0133], ["C", 0.8288, 0.9973, 0.0123], ["C", 0.6701, 0.1687, 0.0127], ["C", 0.8313, 0.4997, 0.0136], ["C", 0.9999, 0.8349, 0.012], ["C", 0.9986, 0.3356, 0.0146], ["Si", 0.1663, 0.6685, 0.0545], ["Si", 0.3346, 0.9998, 0.0528], ["Si", 0.1661, 0.1652, 0.0545], ["Si", 0.3347, 0.5016, 0.0552], ["Si", 0.4996, 0.8338, 0.0539], ["Si", 0.501, 0.3332, 0.0532], ["Si", 0.666, 0.6648, 0.0535], ["Si", 0.8315, 0.9985, 0.0532], ["Si", 0.6669, 0.1666, 0.0532], ["Si", 0.8324, 0.5002, 0.0537], ["Si", 0.9996, 0.8333, 0.053], ["Si", 0.9984, 0.3336, 0.0554], ["C", 0.1667, 0.5, 0.0675], ["C", 0.3333, 0.8333, 0.0675], ["C", 0.1667, 1.0, 0.0675], ["C", 0.3333, 0.3333, 0.0675], ["C", 0.5, 0.6667, 0.0675], ["C", 0.5, 0.1667, 0.0675], ["C", 0.6667, 0.5, 0.0675], ["C", 0.8333, 0.8333, 0.0675], ["C", 0.6667, 1.0, 0.0675], ["C", 0.8333, 0.3333, 0.0675], ["C", 0.0, 0.6667, 0.0675], ["C", 0.0, 0.1667, 0.0675], ["Si", 0.1667, 0.5, 0.1082], ["Si", 0.3333, 0.8333, 0.1082], ["Si", 0.1667, 1.0, 0.1082], ["Si", 0.3333, 0.3333, 0.1082], ["Si", 0.5, 0.6667, 0.1082], ["Si", 0.5, 0.1667, 0.1082], ["Si", 0.6667, 0.5, 0.1082], ["Si", 0.8333, 0.8333, 0.1082], ["Si", 0.6667, 1.0, 0.1082], ["Si", 0.8333, 0.3333, 0.1082], ["Si", 0.0, 0.6667, 0.1082], ["Si", 0.0, 0.1667, 0.1082], ["C", 0.1667, 0.6667, 0.1217], ["C", 0.3333, 0.0, 0.1217], ["C", 0.1667, 0.1667, 0.1217], ["C", 0.3333, 0.5, 0.1217], ["C", 0.5, 0.8333, 0.1217], ["C", 0.5, 0.3333, 0.1217], ["C", 0.6667, 0.6667, 0.1217], ["C", 0.8333, 0.0, 0.1217], ["C", 0.6667, 0.1667, 0.1217], ["C", 0.8333, 0.5, 0.1217], ["C", 0.0, 0.8333, 0.1217], ["C", 0.0, 0.3333, 0.1217], ["Si", 0.1667, 0.6667, 0.1623], ["Si", 0.3333, 0.0, 0.1623], ["Si", 0.1667, 0.1667, 0.1623], ["Si", 0.3333, 0.5, 0.1623], ["Si", 0.5, 0.8333, 0.1623], ["Si", 0.5, 0.3333, 0.1623], ["Si", 0.6667, 0.6667, 0.1623], ["Si", 0.8333, 0.0, 0.1623], ["Si", 0.6667, 0.1667, 0.1623], ["Si", 0.8333, 0.5, 0.1623], ["Si", 0.0, 0.8333, 0.1623], ["Si", 0.0, 0.3333, 0.1623], ["C", 1.0, 0.5, 0.1757], ["C", 0.1667, 0.8333, 0.1757], ["C", 0.0, 0.0, 0.1757], ["C", 0.1667, 0.3333, 0.1757], ["C", 0.3333, 0.6667, 0.1757], ["C", 0.3333, 0.1667, 0.1757], ["C", 0.5, 0.5, 0.1757], ["C", 0.6667, 0.8333, 0.1757], ["C", 0.5, 1.0, 0.1757], ["C", 0.6667, 0.3333, 0.1757], ["C", 0.8333, 0.6667, 0.1757], ["C", 0.8333, 0.1667, 0.1757], ["Si", 1.0, 0.5, 0.2164], ["Si", 0.1667, 0.8333, 0.2164], ["Si", 0.0, 0.0, 0.2164], ["Si", 0.1667, 0.3333, 0.2164], ["Si", 0.3333, 0.6667, 0.2164], ["Si", 0.3333, 0.1667, 0.2164], ["Si", 0.5, 0.5, 0.2164], ["Si", 0.6667, 0.8333, 0.2164], ["Si", 0.5, 1.0, 0.2164], ["Si", 0.6667, 0.3333, 0.2164], ["Si", 0.8333, 0.6667, 0.2164], ["Si", 0.8333, 0.1667, 0.2164], ["C", 0.1667, 0.6667, 0.2299], ["C", 0.3333, 0.0, 0.2299], ["C", 0.1667, 0.1667, 0.2299], ["C", 0.3333, 0.5, 0.2299], ["C", 0.5, 0.8333, 0.2299], ["C", 0.5, 0.3333, 0.2299], ["C", 0.6667, 0.6667, 0.2299], ["C", 0.8333, 0.0, 0.2299], ["C", 0.6667, 0.1667, 0.2299], ["C", 0.8333, 0.5, 0.2299], ["C", 0.0, 0.8333, 0.2299], ["C", 0.0, 0.3333, 0.2299], ["H", 0.1667, 0.6667, 0.2529], ["H", 0.3333, 0.0, 0.2529], ["H", 0.1667, 0.1667, 0.2529], ["H", 0.3333, 0.5, 0.2529], ["H", 0.5, 0.8333, 0.2529], ["H", 0.5, 0.3333, 0.2529], ["H", 0.6667, 0.6667, 0.2529], ["H", 0.8333, 0.0, 0.2529], ["H", 0.6667, 0.1667, 0.2529], ["H", 0.8333, 0.5, 0.2529], ["H", 0.0, 0.8333, 0.2529], ["H", 0.0, 0.3333, 0.2529], ["O", 0.4405, 0.6491, 0.8297], ["Ti", 0.704, 0.0443, 0.7156], ["Sr", 0.076, 0.0719, 0.7111], ["Sr", 0.489, 0.76, 0.6627], ["O", 0.5647, 0.3327, 0.6752], ["Sr", 0.6406, 0.3352, 0.8464], ["O", 0.4605, 0.4814, 0.9639], ["O", 0.9224, 0.2491, 0.8184], ["O", 0.7129, 0.9982, 0.6782], ["O", 0.8849, 0.8702, 0.6801], ["O", 0.7135, 0.8454, 0.8], ["O", 0.8252, 0.5773, 0.6787], ["O", 0.3506, 0.0823, 0.7326], ["O", 0.6713, 0.3605, 0.624], ["Ti", 0.3447, 0.243, 0.8841], ["O", 0.3014, 0.7634, 0.9121], ["O", 0.8475, 0.1683, 0.6246], ["O", 0.018, 0.1624, 0.6664], ["Ti", 0.6689, 0.5081, 0.6482], ["Sr", 0.9894, 0.4106, 0.7261], ["O", 0.4761, 0.9219, 0.7165], ["O", 0.8405, 0.0692, 0.8814], ["O", 0.1483, 0.4706, 0.923], ["O", 0.5163, 0.2796, 0.8968], ["Sr", 0.9816, 0.8267, 0.9295], ["O", 0.3074, 0.6601, 0.9671], ["Sr", 0.3241, 0.3093, 0.6585], ["Sr", 0.6871, 0.074, 0.7912], ["O", 0.6948, 0.7441, 0.9054], ["O", 0.8949, 0.5861, 0.7371], ["O", 0.872, 0.1924, 0.9646], ["O", 0.1672, 0.8212, 0.9625], ["Sr", 0.0612, 0.6483, 0.6556], ["O", 0.0826, 0.8334, 0.7071], ["O", 0.8203, 0.6468, 0.6247], ["O", 0.025, 0.4157, 0.6751], ["Ti", 0.7688, 0.8116, 0.759], ["Ti", 0.9844, 0.4195, 0.7985], ["O", 0.639, 0.8, 0.9656], ["O", 0.2346, 0.7393, 0.7312], ["O", 0.3326, 0.1496, 0.623], ["Ti", 0.4168, 0.7663, 0.7415], ["O", 0.7363, 0.6376, 0.7789], ["Sr", 0.6474, 0.5036, 0.9331], ["Sr", 0.7674, 0.9835, 0.9357], ["O", 0.7117, 0.6952, 0.7249], ["O", 0.8877, 0.1434, 0.7263], ["Sr", 0.3756, 0.0211, 0.933], ["Ti", 0.5056, 0.2452, 0.7115], ["Sr", 0.862, 0.3563, 0.9311], ["Ti", 0.5149, 0.5292, 0.7136], ["Ti", 0.1575, 0.6417, 0.9393], ["O", 0.5156, 0.4956, 0.6242], ["Ti", 0.8655, 0.9748, 0.6529], ["Ti", 0.2886, 0.9108, 0.7077], ["Sr", 0.6781, 0.8292, 0.8626], ["O", 0.3386, 0.4197, 0.8804], ["Ti", 0.5984, 0.6487, 0.8028], ["O", 0.1313, 0.4758, 0.7718], ["Sr", 0.4522, 0.658, 0.9305], ["O", 0.8279, 0.6645, 0.9644], ["O", 0.0097, 0.5123, 0.9671], ["O", 0.0034, 0.6209, 0.9146], ["O", 0.1435, 0.5643, 0.8224], ["O", 0.8293, 0.3255, 0.7685], ["O", 0.554, 0.5654, 0.6762], ["O", 0.4894, 0.0078, 0.6257], ["O", 0.9893, 0.9882, 0.6234], ["O", 0.9931, 0.0091, 0.9626], ["O", 0.9885, 0.4609, 0.622], ["Sr", 0.6823, 0.1997, 0.6578], ["O", 0.6524, 0.1008, 0.8415], ["O", 0.5907, 0.4013, 0.7368], ["O", 0.4177, 0.6295, 0.7171], ["O", 0.169, 0.8496, 0.6228], ["O", 0.3761, 0.2571, 0.8443], ["O", 0.8591, 0.3544, 0.8726], ["O", 0.9014, 0.5398, 0.7993], ["O", 0.3232, 0.0791, 0.6788], ["O", 0.5329, 0.0008, 0.9635], ["O", 0.5957, 0.5374, 0.8344], ["Ti", 0.3222, 0.9878, 0.6442], ["O", 0.272, 0.3926, 0.8111], ["Sr", 0.1721, 0.2555, 0.9447], ["Ti", 0.8789, 0.7001, 0.7082], ["O", 0.2028, 0.1015, 0.9038], ["O", 0.3659, 0.7682, 0.7804], ["O", 0.6907, 0.8528, 0.6264], ["O", 0.3029, 0.8411, 0.6711], ["Ti", 0.391, 0.4436, 0.842], ["Sr", 0.3753, 0.3028, 0.7724], ["Sr", 0.0839, 0.7554, 0.7692], ["O", 0.6552, 0.1949, 0.7115], ["O", 0.9558, 0.9052, 0.7541], ["O", 0.6731, 0.3375, 0.9632], ["O", 0.5963, 0.3257, 0.7919], ["Sr", 0.1294, 0.5698, 0.8774], ["O", 0.176, 0.3424, 0.6227], ["Ti", 0.7485, 0.449, 0.771], ["O", 0.4617, 0.5786, 0.7742], ["Ti", 0.2936, 0.5863, 0.7997], ["Ti", 0.833, 0.1919, 0.8561], ["Ti", 0.0185, 0.3153, 0.6443], ["O", 0.3208, 0.662, 0.6253], ["O", 0.3212, 0.1653, 0.9639], ["O", 0.651, 0.899, 0.7474], ["O", 0.357, 0.3367, 0.7131]]}, "definitions": "The barrier for holes is the channel's valence edge less the insulator's, and that for electrons is the insulator's conduction edge less the channel's. By our own rule, the glass's valence edge passes over one filled level for every 20 anions, which in oxides usually puts it 0.2 to 0.7 eV under the highest, and with nitrogen can put it further. Its conduction edge passes over up to as many empty levels that are spread over fewer than ten atoms.", "run_times": ["r²SCAN and HSE06 on the channel's crystal (8 atoms): 8 s on 16 vCPUs (Intel Xeon).", "melt, quench and vibrations of the glass with PET-MAD, 6 runs (105 atoms): 3,037 to 3,179 s each on 4 vCPUs (AMD EPYC).", "r²SCAN relaxation of the glass in the DFT code, 6 runs (105 atoms): 158 to 1,038 s each on 16 vCPUs (AMD EPYC, Intel Xeon).", "levels of the glass in the DFT code, once with HSE06 and twice with dielectric-dependent PBE0, 6 runs (105 atoms): 430 to 1,844 s each on 16 vCPUs (AMD EPYC, Intel Xeon).", "melt and quench of the insulator on the channel with PET-MAD, 10 runs (275 atoms): 987 to 1,497 s each on 16 vCPUs (AMD EPYC).", "r²SCAN relaxation of the stack in the DFT code, 10 runs (371 atoms): 227 to 561 s each on 16 vCPUs (AMD EPYC, Intel Xeon)."]}